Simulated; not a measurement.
{"formula": "HfTiMnIn", "space_group": "P4mm", "property": "magnetic moments under pressure", "method": {"name": "r²SCAN, from cells of slightly less and more volume with the shape and atoms relaxed, at 0 K", "program": "dft", "known_error": "In our tests of r²SCAN on three strongly magnetic metals, the net moment's fall with pressure was within 12% of the measured one in two of them, but three times too small in YFe₂, and in 29 crystals whose d ln m/d ln V was 1 or more, another meta-GGA found no magnetic order in half, and typically differed by a factor of two in the rest."}, "notes": ["The values leave out spin–orbit coupling.", "The remaining notes are on the crystal's structure and ground state.", "r²SCAN can give a metal moments that are too large, or that the real one lacks, and can choose the wrong order."], "values": {"log_moment_slope_with_log_volume": 2.14, "hydrostatic_bulk_modulus_GPa": 92.7}, "structure": {"cell": {"a": 3.255, "c": 6.841}, "sites": [["Hf", "1a", 0, 0, 0], ["Ti", "1a", 0, 0, 0.4263], ["Mn", "1b", 0.5, 0.5, 0.2414], ["In", "1b", 0.5, 0.5, 0.6941]], "relaxed_in": "r²SCAN", "starting_structure": "a calculated one from the Alexandria database"}, "ground_state": {"method": "r²SCAN", "program": "dft", "energy_above_hull_meV_per_atom": 62, "magnetic_order": "ferrimagnetic"}, "notes_on_the_results": {"notes": ["With 2% less and more volume (steps of 0.02 in ln V), and the shape and atoms relaxed, in the same magnetic order, the pressure changes by +1.88 and −1.83 GPa, which is a bulk modulus of 92.7 GPa. Each 1% of volume changes a by 0.39% and c by 0.22%.", "The integral of the spin density's size, which is 1.19 μB per atom, changes by −4.60% when squeezed and by +3.96% when stretched, so d ln m/d ln V is 2.14. The net moment changes by −0.072 and +0.054 μB per formula unit."]}, "run_times": {"this_property": ["r²SCAN relaxation in a fixed cell, 7 runs (4 atoms, 2,800 k-points, spin-polarised): from 20 s (1 step) to 29 s (4 steps) on 16 vCPUs (AMD EPYC), summing to 2.9 min."]}}